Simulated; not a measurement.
{"formula": "HoMn12", "space_group": "I-4m2", "property": "magnetic ground state among collinear orders", "method": {"name": "r²SCAN", "program": "our DFT code", "known_error": "On metals of V to Ni other than oxides and halides in our tests, it told rightly whether a magnet has a net moment or is an antiferromagnet in 82 of 96, made strong magnets' net moments 14% too large on average, and gave moments to 13 of 22 that have no magnetic order. Its competing phases and elements may have used any of our builds. Put on one zero, their energies agreed within 0.13 meV per atom in nine of ten, but about one magnetic run in fifty ended in another state."}, "notes": ["The moments are spins alone, and a site's is that within a sphere whose radius is about 0.4 of its atom's shortest bond.", "A label such as Mn1 counts that element's sites, in the structure's order.", "Ho is calculated as trivalent, with its 4f electrons held in the core, so their moment and levels are left out. Its PAW file is pslibrary's, regenerated with an added f projector that was set by agreement with VASP.", "Plain r²SCAN's moments in the antiferromagnetic metals that we tested were about right where the measured ones are large, but 1 to 2 μB too high where those are about 2 μB or less. Plain r²SCAN also gives moments, small or large, to many metals that have no magnetic order.", "r²SCAN's large moments on Mn made several metals' volumes over 5% too large in our tests."], "caution": "Some of these results are doubtful; see the notes after them.", "structure": {"cell": {"a": 9.043, "c": 5.031}, "sites": [["Ho", "2a", 0, 0, 0], ["Mn", "8h", 0.2463, 0.7463, 0.25], ["Mn", "8i", 0.2235, 0, 0.5275], ["Mn", "8i", 0.3516, 0, 0.036]], "relaxed_in": "r²SCAN", "starting_structure": "a calculated one from the Materials Project"}, "values": {"magnetic_order_without_4f_moments": "antiferromagnetic", "kind_of_order_is_decided_in_this_method": false, "net_moment_without_4f_moments_μB_per_formula_unit": 0.0, "site_moments_without_4f_moments_μB": {"Mn1": [3.43, -3.43], "Mn3": [3.78, -3.78], "Mn2": [3.66, -3.66]}, "list_of_orders": [{"order": "spins opposed in none of the Mn1–Mn1 pairs at 2.55 Å, all of the Mn1–Mn2 pairs at 2.57 Å, all of the Mn3–Mn3 pairs at 2.59 Å, none of the Mn2–Mn2 pairs at 2.76 Å, half of the Mn2–Mn3 pairs at 2.81 Å and none of the Mn1–Mn1 pairs at 4.44 Å", "energy_meV_per_magnetic_atom": -30}, {"order": "the ground state's order (spins opposed in all of the Mn1–Mn1 pairs at 2.55 Å, half of the Mn1–Mn2 pairs at 2.57 Å, none of the Mn3–Mn3 pairs at 2.59 Å, all of the Mn2–Mn2 pairs at 2.76 Å, all of the Mn2–Mn3 pairs at 2.81 Å and none of the Mn1–Mn1 pairs at 4.44 Å)", "energy_meV_per_magnetic_atom": -13.2}, {"order": "spins opposed in all of the Mn1–Mn1 pairs at 2.55 Å, half of the Mn1–Mn2 pairs at 2.57 Å, all of the Mn3–Mn3 pairs at 2.59 Å, half of the Mn2–Mn2 pairs at 2.76 Å, 3/4 of the Mn2–Mn3 pairs at 2.81 Å and half of the Mn1–Mn1 pairs at 4.44 Å", "energy_meV_per_magnetic_atom": -9.8}, {"order": "spins opposed in none of the Mn1–Mn1 pairs at 2.55 Å, all of the Mn1–Mn2 pairs at 2.57 Å, none of the Mn3–Mn3 pairs at 2.59 Å, none of the Mn2–Mn2 pairs at 2.76 Å, none of the Mn2–Mn3 pairs at 2.81 Å and none of the Mn1–Mn1 pairs at 4.44 Å", "energy_meV_per_magnetic_atom": 0}]}, "ground_state": {"method": "r²SCAN", "program": "our DFT code", "energy_above_hull_meV_per_atom": 14}, "notes_on_the_results": {"notes": ["By their coarse meshes of k-points, the list's energies can be several meV off.", "The crystal's relaxation began in space group I4/mmm with 13 atoms in the primitive cell, and didn't keep that symmetry.", "The magnetic order is undecided, since the runs disagree on how the lowest states rank. One of them has a net moment of 2.2 μB per formula unit, and the values are for another. Spins are opposed in all of the Mn1–Mn2 pairs at 2.51 Å and in all of the Mn1–Mn1 pairs at 2.52 Å.", "This is the lowest state found from 50 collinear starts. The list's distances and energies, per Mn, are from rougher runs with fewer k-points, on the structure relaxed from parallel spins. With the two compared states relaxed and with the full k-points, this state lies 72 meV per Mn below the state that parallel spins led to. The order that is lowest in the list was relaxed too, and ended clearly higher. Some spins of a parallel start turned over by themselves, so there is no relaxed parallel state to compare with. The list leaves out further states, from −4.2 up.", "This order ends lower than in the list, after a relaxation that strains the crystal by up to 1.9% and shifts atoms by up to 0.18 Å."]}}